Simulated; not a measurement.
{"formula": "Ac3NiGa2O9", "space_group": "P-3m1", "property": "Bader charges", "method": {"name": "r²SCAN+U (U = 2.4 eV on Ni), with Bader's analysis of the density", "program": "our DFT code", "known_error": "In our tests on over 100 crystals, our DFT code's and VASP's mean charges of an element differed by 0.01 e in the median, and by about 0.3 e at most, in perchlorates, where our DFT code's match a calculation with all the electrons."}, "notes": ["Sites are numbered by element in the order of the structure's list, and are given only where an element's atoms differ by 0.05 e or more.", "A Bader charge is not an oxidation state: in a salt it's usually smaller, and in an alloy it also counts how the atoms share the space.", "Our own script averages the atoms' charges, and gives any maximum of the density on a bond between two like atoms of a non-metal or metalloid to those atoms.", "Electrons between the atoms, as in an electride, count as an atom's unless the density has a maximum there.", "The values leave out spin–orbit coupling.", "The remaining notes are on the crystal's structure and ground state.", "r²SCAN+U can choose the wrong magnetic order, or give one to a crystal that really has none."], "caution": "The crystal's structure or ground state is in some doubt; see the notes after the results.", "values": {"mean_charges_e": {"Ni": 1.42, "Ga": 1.99, "Ac": 2.29, "O": -1.36}, "charges_of_unlike_sites_e": {"O1": -1.42, "O2": -1.34}, "mean_basin_volumes_Å3": {"Ni": 7.3, "Ga": 6.5, "Ac": 19.6, "O": 11.5}}, "structure": {"cell": {"a": 5.559, "c": 6.824}, "sites": [["Ni", "1a", 0, 0, 0], ["Ga", "2d", "1/3", "2/3", 0.3361], ["Ac", "1b", 0, 0, 0.5], ["Ac", "2d", "1/3", "2/3", 0.839], ["O", "3f", 0.5, 0, 0.5], ["O", "6i", 0.1674, 0.8326, 0.1663]], "relaxed_in": "r²SCAN+U (U = 2.4 eV on Ni)", "starting_structure": "a calculated one from the Alexandria database"}, "ground_state": {"method": "r²SCAN+U", "program": "our DFT code", "energy_above_hull_meV_per_atom": 20, "magnetic_order": "ferromagnetic"}, "notes_on_the_results": {"notes": ["The remaining notes are on the crystal's structure and ground state.", "The Ni ions lie on a symmetry axis and, by a rough count from the net moment, may have their d level partly filled, and no run started from a Jahn–Teller distortion that alternates from ion to ion. So r²SCAN+U could have missed a gap that needs such a distortion, or an order of the orbitals or charges.", "The ground state's Fermi level lies about 0.5 eV below a gap of about 2.0 eV, with 1 hole between them for every 15 atoms.", "The crystal comes out as a metal with its U, which suits insulators: a U favours moments, and an order of charges or orbitals that would open a gap can be missed."]}, "run_times": {"this_property": ["Our DFT code, r²SCAN+U single point with Bader charges (15 atoms, 486 k-points, spin-polarised): 48 s on 16 vCPUs (Intel Xeon)."]}}